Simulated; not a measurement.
{"formula": "Y2Ir2Cu", "space_group": "Immm", "property": "Bader charges", "method": {"name": "r²SCAN, with Bader's analysis of the density", "program": "our DFT code", "known_error": "In our tests on over 100 crystals, our DFT code's and VASP's mean charges of an element differed by 0.01 e in the median, and by about 0.3 e at most, in perchlorates, where our DFT code's match a calculation with all the electrons."}, "notes": ["A Bader charge is not an oxidation state: in a salt it's usually smaller, and in an alloy it also counts how the atoms share the space.", "Our own script averages the atoms' charges, and gives any maximum of the density on a bond between two like atoms of a non-metal or metalloid to those atoms.", "Electrons between the atoms, as in an electride, count as an atom's unless the density has a maximum there.", "The values leave out spin–orbit coupling."], "values": {"mean_charges_e": {"Y": 1.69, "Ir": -1.59, "Cu": -0.2}, "mean_basin_volumes_Å3": {"Y": 14.9, "Ir": 25.8, "Cu": 16.1}}, "structure": {"cell": {"a": 4.189, "b": 5.681, "c": 8.195}, "sites": [["Y", "4i", 0, 0, 0.2944], ["Ir", "4g", 0, 0.2707, 0], ["Cu", "2b", 0, 0.5, 0.5]], "relaxed_in": "r²SCAN", "starting_structure": "a calculated one from the Alexandria database"}, "ground_state": {"method": "r²SCAN", "program": "our DFT code", "energy_above_hull_meV_per_atom": 0, "magnetic_order": "none"}, "run_times": {"this_property": ["Our DFT code, r²SCAN single point with Bader charges (5 atoms, 864 k-points): 20 s on 4 vCPUs (AMD EPYC)."]}}